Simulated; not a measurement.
{"formula": "La", "space_group": "P6_3/mmc", "property": "the elastic constants, and the bulk, shear and Young's moduli", "method": {"name": "small strains, starting from the crystal as relaxed in SCAN", "program": "VASP 6.6.1", "run_in": "SCAN", "as_run": ["VASP strained the relaxed crystal, in SCAN."], "in_general": "The cell is strained slightly along each independent direction, its atoms are relaxed, and the elastic constants are read from the stresses, in the ground state's own method and magnetic order. The moduli are Hill's means for a dense polycrystal at 0 K. They say how a perfect crystal gives at first, and nothing of when it yields or breaks. Our DFT code, VASP or ABINIT gives the forces and stresses, and our own scripts fit the constants to them. Outside our DFT code they also relax the atoms, and they correct VASP's stress for its cutoff."}, "notes": ["VASP strained the relaxed crystal, in SCAN."], "structure": {"cell": {"a": 3.779, "c": 12.014}, "sites": [["La", "2a", 0, 0, 0], ["La", "2c", "1/3", "2/3", 0.25]], "relaxed_in": "SCAN", "starting_structure": "a measured one from the Crystallography Open Database"}, "values": {"bulk_modulus_in_GPa": 23, "shear_modulus_in_GPa": 12, "Young's_modulus_in_GPa": 30}, "notes_on_the_results": {"notes": ["Elastic constants in GPa (atoms relaxed under strains of about 2%, x along a and y in the plane of a and b): C₁₁ = 39.4, C₁₂ = 19.8, C₁₃ = 11.0, C₃₃ = 46.4, C₄₄ = 11.1.", "A polycrystal, by Hill's mean: bulk modulus 23.2 GPa, shear modulus 11.7 GPa, Young's modulus 30.0 GPa, Poisson's ratio 0.28."]}, "run_times": {"this_calculation": ["The learned potential PET-OMat, finite-difference Hessian to precondition DFT's relaxation, 4 runs (4 atoms): 1 to 12 s each on 4 vCPUs (AMD EPYC), summing to 24 s.", "VASP, SCAN relaxation in a fixed cell for the elastic constants, 2 runs (4 atoms, 2,400 k-points, 1 step): 2.0 to 2.7 min each on 16 vCPUs.", "VASP, SCAN relaxation in a fixed cell for the elastic constants, 2 runs (4 atoms, 2,400 k-points): 18 min (4 steps) and 40 min (9 steps) on 32 vCPUs.", "Together these used 32 vCPU-hours."]}}